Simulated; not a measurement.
{"formula": "Zr6As2O", "space_group": "C2/m", "property": "Bader charges", "method": {"name": "r²SCAN, with Bader's analysis of the density", "program": "our DFT code", "known_error": "In our tests on over 100 crystals, our DFT code's and VASP's mean charges of an element differed by 0.01 e in the median, and by about 0.3 e at most, in perchlorates, where our DFT code's match a calculation with all the electrons."}, "notes": ["Sites are numbered by element in the order of the structure's list, and are given only where an element's atoms differ by 0.05 e or more.", "A Bader charge is not an oxidation state: in a salt it's usually smaller, and in an alloy it also counts how the atoms share the space.", "Our own script averages the atoms' charges, and gives any maximum of the density on a bond between two like atoms of a non-metal or metalloid to those atoms.", "Electrons between the atoms, as in an electride, count as an atom's unless the density has a maximum there."], "structure": {"cell": {"a": 10.818, "b": 3.603, "c": 8.558, "beta": 92.08}, "sites": [["Zr", "4i", 0.0571, 0, 0.7471], ["Zr", "4i", 0.3624, 0, 0.5545], ["Zr", "4i", 0.3657, 0, 0.9565], ["As", "4i", 0.2434, 0, 0.2504], ["O", "2a", 0, 0, 0]], "relaxed_in": "r²SCAN", "starting_structure": "a calculated one, made by putting other elements into a structure from the Materials Project or the Crystallography Open Database and relaxing it with the learned potential PET-OMat"}, "values": {"mean_charges_e": {"Zr": 0.88, "As": -1.88, "O": -1.48}, "charges_of_unlike_sites_e": {"Zr1": 0.97, "Zr2": 0.63, "Zr3": 1.03}, "mean_basin_volumes_Å3": {"Zr": 18.0, "As": 23.9, "O": 10.8}}, "ground_state": {"method": "r²SCAN", "program": "our DFT code", "energy_above_hull_meV_per_atom": 38, "magnetic_order": "none"}, "run_times": {"this_property": ["Our DFT code, r²SCAN single point with Bader charges (9 atoms, 576 k-points): 15 s on 16 vCPUs (AMD EPYC)."]}}